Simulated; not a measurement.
{"material": "amorphous Si₀.₇Ta₀.₃O₂.₁₅ on Ge", "family": "amorphous insulators on silicon, germanium and other cubic channels", "design": {"channel": "Ge", "host": "Si", "guest": "Ta", "share": 0.3, "nitrogen": 0}, "what": "one cell of amorphous Si₀.₇Ta₀.₃O₂.₁₅", "formula": "Ta10O73Si24", "method": "Quenched from the melt with the learned potential PET-MAD, which also gave the vibrations, and relaxed with its cell in r²SCAN (our DFT code). The gap with vibrations is from one snapshot, so its difference from the gap at rest is noisy. A gap is at Γ. It passes over one filled level for every 20 anions, and up to as many empty ones that are spread over fewer than ten atoms. The optical permittivity is from r²SCAN in VASP.", "check_against_measurements": {"summary": "This method failed its check, against internal photoemission from one group on 12 channels and photoemission from seven groups on silicon. Between channels, a change in the insulator's conduction edge over the channel's valence edge was 0.68 eV off (root mean square), where 0.5 was allowed and predicting no change gives 0.70. A change of insulator was 0.69 eV off for electrons, against 0.64, and 0.87 for holes, against 0.92. Without silica, both were about twice as far off as predicting no change. Against internal photoemission, the conduction edges of insulators other than silica lay 0.5 eV too low on silicon, on average, and 0.5 eV too high on germanium. Barriers for holes were 0.7 eV too high on average, and Al₂O₃'s and HfO₂'s on silicon 0.9 to 2.3 eV too high. Nine of the alloy channels weren't compared, SiGe among them. The channel's gap, which the barrier for electrons subtracts, is unchecked, as are the density, the permittivity and the bonds.", "properties": {}}, "caveats": ["By our own rule, a cell is partly crystallised if its cations' strongest Bragg peak is over half a perfect crystal's. Glassy ones have 0.15 to 0.4 of it, and some lie between.", "The hybrid's gaps of these glasses can miss those of real films by about 2 eV either way. Silica's is 9.9 eV against a measured 8.9 (Afanas'ev and Stesmans, 2000)."], "quench_ps": 13.8, "partly_crystallised": false, "density_g_cm3": 3.664, "optical_permittivity_zz": 2.496, "gap_ev": {"r2scan": 4.758, "hse06": 5.907, "dielectric_dependent_pbe0": 8.176, "dielectric_dependent_pbe0_with_vibrations": 8.198}, "cations": {"Si": {"anions_around": 4.0, "median_bond_angstrom": 1.621}, "Ta": {"anions_around": 5.3, "median_bond_angstrom": 1.928}}, "largest_force_left_ev_angstrom": 0.029, "structure_from_learned_potential": {"lattice_angstrom": [[11.862, 0.0, 0.0], [0.0, 11.862, 0.0], [0.0, 0.0, 11.862]], "sites_fractional": [["Ta", 0.0735, 0.4007, 0.6368], ["Ta", 0.2763, 0.8062, 0.8396], ["Si", 0.646, 0.0137, 0.9645], ["O", 0.4572, 0.6631, 0.2472], ["O", 0.2938, 0.5358, 0.1747], ["Ta", 0.3533, 0.9927, 0.993], ["O", 0.3523, 0.9631, 0.8006], ["Si", 0.0274, 0.3564, 0.23], ["O", 0.5943, 0.1337, 0.4458], ["O", 0.7085, 0.3222, 0.116], ["O", 0.5878, 0.8066, 0.3669], ["O", 0.9341, 0.5913, 0.4194], ["O", 0.9219, 0.378, 0.5918], ["O", 0.4169, 0.2847, 0.3566], ["O", 0.7939, 0.2272, 0.4831], ["O", 0.6203, 0.7109, 0.0501], ["O", 0.3026, 0.1287, 0.9826], ["O", 0.182, 0.5177, 0.6894], ["O", 0.7566, 0.535, 0.1172], ["Si", 0.6992, 0.1425, 0.5336], ["O", 0.3476, 0.8965, 0.5916], ["Si", 0.7635, 0.4861, 0.861], ["O", 0.0245, 0.4287, 0.7886], ["O", 0.7239, 0.9214, 0.0274], ["O", 0.9627, 0.0446, 0.3218], ["O", 0.6574, 0.9971, 0.8294], ["Si", 0.8056, 0.412, 0.0865], ["Si", 0.7235, 0.7898, 0.347], ["O", 0.1305, 0.3237, 0.1427], ["Si", 0.0719, 0.1256, 0.3386], ["Si", 0.732, 0.6672, 0.1206], ["O", 0.247, 0.6541, 0.873], ["O", 0.8389, 0.7372, 0.0784], ["O", 0.6865, 0.2137, 0.6534], ["O", 0.7201, 0.6918, 0.2532], ["O", 0.0271, 0.2532, 0.3171], ["Si", 0.3759, 0.0068, 0.6714], ["O", 0.0208, 0.6743, 0.8203], ["O", 0.9127, 0.3754, 0.162], ["Ta", 0.6428, 0.9363, 0.6824], ["Si", 0.5052, 0.6967, 0.3713], ["O", 0.0963, 0.8487, 0.5121], ["O", 0.2229, 0.8755, 0.3317], ["O", 0.097, 0.027, 0.6523], ["Si", 0.4258, 0.5695, 0.1551], ["Si", 0.5148, 0.7122, 0.9633], ["O", 0.2175, 0.8883, 0.9534], ["Si", 0.0636, 0.5544, 0.3954], ["O", 0.4248, 0.8113, 0.9417], ["O", 0.7381, 0.8151, 0.7252], ["Si", 0.2707, 0.9872, 0.2673], ["O", 0.4992, 0.4574, 0.1297], ["O", 0.3759, 0.0446, 0.3361], ["O", 0.1058, 0.471, 0.4933], ["O", 0.6176, 0.3881, 0.5288], ["Ta", 0.4908, 0.4343, 0.9627], ["Si", 0.614, 0.5229, 0.5256], ["O", 0.802, 0.6146, 0.8422], ["O", 0.5556, 0.1787, 0.1846], ["O", 0.9589, 0.8625, 0.6886], ["O", 0.5316, 0.2841, 0.9832], ["O", 0.7792, 0.7434, 0.4623], ["O", 0.1305, 0.1242, 0.4616], ["Ta", 0.8767, 0.7502, 0.7734], ["O", 0.1349, 0.2545, 0.6386], ["Si", 0.9219, 0.9278, 0.2634], ["Si", 0.4244, 0.7851, 0.5864], ["O", 0.323, 0.9542, 0.1469], ["O", 0.325, 0.3911, 0.9806], ["O", 0.8389, 0.4173, 0.9539], ["O", 0.1374, 0.6695, 0.381], ["O", 0.6922, 0.1355, 0.0058], ["Si", 0.1656, 0.1283, 0.5932], ["O", 0.3889, 0.7015, 0.6959], ["Si", 0.4813, 0.6049, 0.7464], ["Si", 0.8489, 0.8652, 0.0309], ["O", 0.5085, 0.0318, 0.6623], ["Si", 0.6207, 0.2284, 0.0744], ["O", 0.0057, 0.8293, 0.3079], ["Si", 0.1172, 0.8058, 0.3844], ["O", 0.1697, 0.0799, 0.2541], ["O", 0.894, 0.8502, 0.9047], ["O", 0.4385, 0.4944, 0.8144], ["O", 0.5682, 0.5831, 0.4142], ["Ta", 0.4873, 0.1604, 0.3295], ["O", 0.7526, 0.5355, 0.5325], ["O", 0.1739, 0.8287, 0.7211], ["Ta", 0.7621, 0.3469, 0.5989], ["O", 0.5547, 0.6763, 0.8377], ["O", 0.0663, 0.4785, 0.2797], ["O", 0.1136, 0.51, 0.9898], ["O", 0.2983, 0.1081, 0.6226], ["O", 0.7528, 0.4147, 0.745], ["O", 0.636, 0.4808, 0.9208], ["O", 0.5155, 0.0094, 0.0003], ["Si", 0.0805, 0.8914, 0.6413], ["O", 0.4092, 0.7246, 0.4649], ["O", 0.4345, 0.6114, 0.0203], ["Si", 0.8472, 0.6365, 0.5137], ["O", 0.9005, 0.6581, 0.6335], ["O", 0.7287, 0.013, 0.573], ["O", 0.5528, 0.5735, 0.6356], ["Ta", 0.216, 0.4371, 0.0769], ["O", 0.7927, 0.8994, 0.3048], ["O", 0.9226, 0.9335, 0.1259], ["Ta", 0.1176, 0.5588, 0.8294], ["O", 0.5534, 0.8205, 0.6109]]}, "structure_after_r2scan": {"lattice_angstrom": [[11.97, 0.061, -0.123], [0.061, 11.853, -0.035], [-0.123, -0.035, 11.664]], "sites_fractional": [["Ta", 0.0703, 0.4006, 0.6394], ["Ta", 0.2781, 0.8018, 0.8403], ["Si", 0.6418, 0.012, 0.9656], ["O", 0.4604, 0.6703, 0.2408], ["O", 0.302, 0.5324, 0.1779], ["Ta", 0.3506, 0.9974, 0.9885], ["O", 0.3527, 0.9618, 0.8023], ["Si", 0.0343, 0.3543, 0.2301], ["O", 0.5839, 0.1417, 0.4487], ["O", 0.7139, 0.3199, 0.119], ["O", 0.5899, 0.8111, 0.3675], ["O", 0.9329, 0.5928, 0.414], ["O", 0.921, 0.3747, 0.5877], ["O", 0.4061, 0.2897, 0.3454], ["O", 0.7878, 0.2242, 0.4779], ["O", 0.6211, 0.7048, 0.0531], ["O", 0.2993, 0.1336, 0.9794], ["O", 0.1816, 0.5123, 0.6984], ["O", 0.7629, 0.5324, 0.1223], ["Si", 0.6939, 0.1437, 0.5324], ["O", 0.3462, 0.8979, 0.59], ["Si", 0.7632, 0.487, 0.8604], ["O", 0.0165, 0.4364, 0.7891], ["O", 0.7134, 0.9145, 0.0308], ["O", 0.9603, 0.0472, 0.3241], ["O", 0.6588, 0.9947, 0.8292], ["Si", 0.8094, 0.4087, 0.0881], ["Si", 0.7246, 0.7928, 0.3502], ["O", 0.1378, 0.3178, 0.1464], ["Si", 0.0707, 0.1246, 0.3407], ["Si", 0.7348, 0.6642, 0.1237], ["O", 0.248, 0.6526, 0.8778], ["O", 0.8378, 0.7362, 0.0807], ["O", 0.688, 0.2156, 0.6539], ["O", 0.7231, 0.692, 0.2576], ["O", 0.0307, 0.2544, 0.3217], ["Si", 0.3761, 0.0072, 0.6727], ["O", 0.0215, 0.6783, 0.8307], ["O", 0.9194, 0.3708, 0.1603], ["Ta", 0.6422, 0.9354, 0.6795], ["Si", 0.5075, 0.7021, 0.3684], ["O", 0.0952, 0.8535, 0.5095], ["O", 0.222, 0.8744, 0.3284], ["O", 0.0993, 0.0254, 0.6604], ["Si", 0.4303, 0.5691, 0.1542], ["Si", 0.5161, 0.7101, 0.9639], ["O", 0.2186, 0.8891, 0.9508], ["Si", 0.0624, 0.5566, 0.3946], ["O", 0.4259, 0.8093, 0.9436], ["O", 0.7411, 0.8139, 0.7167], ["Si", 0.268, 0.9877, 0.2662], ["O", 0.5068, 0.4584, 0.1302], ["O", 0.3713, 0.0474, 0.3367], ["O", 0.1021, 0.4748, 0.4973], ["O", 0.6186, 0.3897, 0.5214], ["Ta", 0.4939, 0.434, 0.96], ["Si", 0.6168, 0.5245, 0.5213], ["O", 0.8022, 0.6153, 0.8431], ["O", 0.5564, 0.1803, 0.186], ["O", 0.9613, 0.8594, 0.6895], ["O", 0.5371, 0.2839, 0.9815], ["O", 0.7809, 0.746, 0.4678], ["O", 0.1303, 0.1194, 0.4657], ["Ta", 0.8773, 0.7489, 0.7731], ["O", 0.1309, 0.2531, 0.6453], ["Si", 0.9184, 0.9308, 0.2646], ["Si", 0.4229, 0.786, 0.5846], ["O", 0.3215, 0.9575, 0.1443], ["O", 0.3305, 0.3892, 0.9809], ["O", 0.8385, 0.415, 0.9533], ["O", 0.1354, 0.6709, 0.3811], ["O", 0.6923, 0.1306, 0.0108], ["Si", 0.1641, 0.1269, 0.5999], ["O", 0.3888, 0.7005, 0.6927], ["Si", 0.4833, 0.6042, 0.7426], ["Si", 0.8405, 0.8642, 0.0324], ["O", 0.5071, 0.0316, 0.6633], ["Si", 0.6241, 0.228, 0.0771], ["O", 0.0048, 0.8313, 0.3033], ["Si", 0.1166, 0.8076, 0.3812], ["O", 0.1642, 0.0776, 0.2529], ["O", 0.8852, 0.8515, 0.9048], ["O", 0.44, 0.4943, 0.8091], ["O", 0.57, 0.587, 0.4093], ["Ta", 0.4793, 0.1649, 0.327], ["O", 0.7542, 0.5354, 0.5279], ["O", 0.1759, 0.8226, 0.7178], ["Ta", 0.7623, 0.3465, 0.594], ["O", 0.5556, 0.6766, 0.8363], ["O", 0.0708, 0.4783, 0.2787], ["O", 0.1191, 0.5065, 0.9967], ["O", 0.297, 0.1099, 0.6279], ["O", 0.753, 0.4175, 0.741], ["O", 0.6374, 0.4816, 0.9193], ["O", 0.5113, 0.0131, 0.9956], ["Si", 0.0808, 0.8904, 0.6424], ["O", 0.4098, 0.7275, 0.4596], ["O", 0.4364, 0.6082, 0.0164], ["Si", 0.8487, 0.6351, 0.5123], ["O", 0.9059, 0.6516, 0.6345], ["O", 0.7224, 0.0126, 0.5672], ["O", 0.5567, 0.5745, 0.6329], ["Ta", 0.224, 0.4303, 0.0816], ["O", 0.7923, 0.9019, 0.3085], ["O", 0.9134, 0.938, 0.1254], ["Ta", 0.116, 0.5595, 0.8372], ["O", 0.5506, 0.8193, 0.6115]]}, "run_times": ["r²SCAN and HSE06 on the channel's crystal in our DFT code (8 atoms): 44 s on 16 vCPUs (Intel Xeon).", "melt, quench and vibrations of the glass with PET-MAD, 6 runs (107 atoms): 2,480 to 3,565 s each on 4 vCPUs (AMD EPYC).", "r²SCAN relaxation of the glass in our DFT code, 6 runs (107 atoms): 156 to 542 s each on 16 vCPUs (Intel Xeon).", "levels of the glass in our DFT code, once with HSE06 and twice with dielectric-dependent PBE0, 6 runs (107 atoms): 221 to 719 s each on 16 vCPUs (AMD EPYC, Intel Xeon).", "melt and quench of the insulator on the channel with PET-MAD, 10 runs (230 atoms): 543 to 1,361 s each on 16 vCPUs (AMD EPYC, Intel Xeon).", "r²SCAN relaxation of the stack in our DFT code, 10 runs (230 atoms): 227 to 600 s each on 16 vCPUs (AMD EPYC, Intel Xeon)."]}